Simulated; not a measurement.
{"film": "amorphous In–Ga–Zn oxide (In:Ga:Zn = 3:1:2)", "defect": "one added H", "method": "Plane-wave PAW DFT in VASP 6.6.1, with the potentials In_d, Ga_d_GW, Zn, O and H, at 450 eV, in a periodic amorphous cell of about 72 metal atoms, made self-consistent at the one k-point (¼, ¼, ¼). Each run begins with a rough one in PBEsol, which in a charged cell gives a BRMIX warning, as it starts from neutral atoms. Every run is a single point at a structure that r²SCAN relaxed in our DFT code, in a cell that a learned potential had quenched. A defect's structure is a minimum from a search about one site. It needn't be the lowest there, nor its charge the stable one. The cell has one defect for about 100 O, and a uniform background cancels any charge. Its O are matched to the perfect film's by the least movement, which also names any vacant site, and a distance from the defect is from the nearest of that site and its H. r²SCAN and LAK are meta-GGAs, and HSE06 is a screened hybrid. A shift is a core electron's binding energy, as XPS sees it, less its element's mean in the perfect cell. An initial-state shift has no hole, and is that of the depth of r²SCAN's 1s level, for the metals too. A shift with the hole comes from the cost in total energy of taking an electron from one atom's O 1s, In 3d, Ga 2p or Zn 2p shell and out of the cell, while the valence electrons relax, without spin, and the atoms and the other core electrons are held. That cost less the 1s level's depth is set against its mean over eight O, or two atoms of that metal, drawn at random from the perfect cell, and the difference is added to the initial-state shift. A defect's cell is aligned with the perfect one on the levels of the half of the atoms that lie furthest from the defect. The atoms described are any hydroxyl's O, the nearest metal to any H on metal and, where electrons are trapped, the nearby metal or pair of metals whose spheres gain most s electrons in r²SCAN. Beside an H, those must also match the metals that hold the electrons in our DFT code. If that leaves no O or no metal, the most changed one is added, which is that within 4 Å whose 1s level the defect moves most, up or down. In, Ga and Zn count as bonded to O within 2.65, 2.35 and 2.5 Å, and to H within 2.45, 2.2 and 2.25, and H to O within 1.3.", "film's_making": "The film is modelled by 7 cubic, periodic and stoichiometric cells of 168 atoms, with no surface and no hydrogen of their own. A learned potential cooled each from a melt, at 10 K/ps from 1,900 to 700 K, at no pressure. 1 more of this film's cells was dropped for beginning to crystallise. r²SCAN relaxed the cells to zero pressure, though a cube keeps a shear stress of about 1 GPa, and aged them: it put a vacancy (neutral, and +2) or a proton at each O, or a hydride beside each metal atom, relaxed, undid that and relaxed again, and kept any form that was over 0.04 eV lower with no O–O or metal–metal bond. A wider search can still find lower ones. A sputtered or ALD film isn't made so, and its structure may differ.", "known_errors": "An initial-state shift can have the wrong sign beside a defect: in our first 450 or so defects, r²SCAN's hole added 0.4 to 1.0 eV at a hydroxyl, and took 0.3 to 1.0 eV from a metal with trapped electrons, 0.2 ± 0.1 from a hydride's metal and 0.1 ± 0.2 from an O beside a vacancy. Beside a charged defect that was alone, with no free carriers, the shifts would be roughly 0.2 eV higher for each positive charge and lower for each negative one, which can be 100% of them, and that isn't added. The few drawn atoms leave the zero of the shifts with a hole unsure by about 0.04 eV, or 8% of a shift of 0.5 eV. In five defects' cells, a cutoff of 600 eV or four k-points moved r²SCAN's shifts by at most 0.01 eV, or 2% of their mean size. Between gases, such shifts were within about 5% of those of PySCF with all electrons, though each metal had only two or three gases. No larger cell was tried, and no second code has repeated a film.", "lab_check": "Against hydroxyls' measured O 1s shifts in eight crystalline hydroxides and oxyhydroxides, r²SCAN's were 14% (0.16 eV) off on average, mostly too small, which passes our bar of 25%. LAK's and HSE06's were 12% off. In amorphous InGaZnO₄, ZnGa₂O₄ and ZnAl₂O₄, seven separations of O 1s from a metal's line, less the same in that metal's own oxide, were 92% (0.23 eV) off in r²SCAN, which misses that bar, though the sources themselves scatter by 0.1 to 0.3 eV. The shifts of metal–metal bonds in GaSe and InSe had the right sign and were 33% too small, but are too few for a test. No shift at a vacancy or a hydride was checked.", "series": "XPS shifts: added H atoms in amorphous In–Ga–Zn oxide (In:Ga:Zn = 3:1:2)", "cell": {"name": "cell 2, site 143", "atoms_with_no_defect": "In36 Ga12 Zn24 O96", "side_Å": 12.87, "film's_density_g/cm³": 6.19}, "charge": "−1", "hydrogen_is": "H on metal", "atoms_within_4_Å_of_the_defect_or_described_below,_by_their_numbers_in_this_cell,_xyz_in_Å": "H 168: 0.00 0.00 0.00; In 28: -0.19 -1.72 -0.40; In 6: -0.94 1.72 0.03; O 156: 1.08 2.00 -0.60; O 123: 0.15 1.34 2.02; O 112: 0.35 -0.94 -2.44; O 116: -2.37 -1.35 0.05; In 22: 2.13 1.26 1.26; O 82: -0.36 -2.08 1.89; O 136: -2.16 0.93 -1.83; In 24: 1.61 0.89 -2.38; O 143: 2.60 -0.73 1.68; O 117: 1.79 -2.72 -0.17; In 33: -0.20 -0.43 3.36; O 125: -2.88 1.60 0.85; Zn 63: -3.40 0.18 -0.40; O 80: 3.29 -0.01 -1.24; Zn 71: 3.37 -1.44 0.06; In 8: -1.26 -0.06 -3.55; O 160: -1.07 -3.61 -0.84; In 25: -2.67 -1.91 2.07; In 26: 1.64 -2.88 2.04; O 127: 0.02 1.68 -3.60; O 166: -1.11 3.81 -0.28; O 95: -2.26 -0.28 3.27", "about_this_form": ["This form came from a search for H on metal, which usually isn't the lowest at this charge: in r²SCAN a hydroxyl beside a metal–metal bond is often lower.", "The film doesn't go back once this defect is undone, so its changes include a lasting rearrangement."], "atoms": [{"line": "O 1s of atom 166", "is": "the most changed O within 4 Å", "neighbours_(and_how_many_O_each_metal_has)": "Ga at 1.82 Å (4 O), In at 2.12 Å (5 O), In at 2.20 Å (6 O)", "from_the_defect_Å": 3.98, "in_the_perfect_film": "Ga at 1.85 Å (4 O), In at 2.12 Å (5 O), In at 2.45 Å (6 O)", "moved_from_there_Å": 0.52, "initial-state_shift_in_r²SCAN_eV": -0.12, "of_which_the_change_from_the_perfect_film_eV": -0.62, "shift_with_the_hole_eV": {"r²SCAN": 0.04, "LAK": 0.07, "HSE06": 0.05}}, {"line": "In 3d of atom 28", "is": "the nearest metal to an H on metal", "neighbours": "O at 2.12, 2.23, 2.25, 2.25 and 2.32 Å; H at 1.78 Å; nearest metal Zn at 3.06 Å", "from_the_defect_Å": 1.78, "in_the_perfect_film": "O at 2.18, 2.19, 2.22, 2.23, 2.27 and 2.30 Å; nearest metal Zn at 3.08 Å", "moved_from_there_Å": 0.16, "initial-state_shift_in_r²SCAN_eV": 0.02, "of_which_the_change_from_the_perfect_film_eV": -0.14, "shift_with_the_hole_eV": {"r²SCAN": -0.15, "LAK": -0.17, "HSE06": -0.17}}], "other_atoms_within_4_Å": {"columns": "the atom (and its neighbours), its distance from the defect in Å, its initial-state shift in r²SCAN, and the change in that from the perfect film, in eV", "rows": ["In 6 (5 O and 1 H, was 5 O) 1.96 0.20 -0.27", "O 156 (In4) 2.35 0.02 -0.35", "O 123 (In3Zn) 2.43 0.04 0.01", "O 112 (In4) 2.64 -0.01 0.07", "O 116 (In2Zn2) 2.72 -0.34 -0.28", "In 22 (5 O) 2.77 0.05 0.10", "O 82 (In4) 2.83 -0.25 -0.13", "O 136 (In2Zn2) 2.98 0.14 0.07", "In 24 (6 O) 3.01 -0.35 0.05", "O 143 (In3Zn) 3.18 -0.27 -0.10", "O 117 (In2GaZn) 3.26 -0.03 -0.01", "In 33 (6 O) 3.39 -0.09 0.03", "O 125 (In2Zn2) 3.40 -0.13 -0.15", "Zn 63 (4 O) 3.43 0.05 -0.11", "O 80 (In2Zn2) 3.52 -0.14 0.07", "Zn 71 (4 O) 3.67 0.04 -0.07", "In 8 (5 O) 3.77 0.39 -0.07", "O 160 (In2Zn2) 3.85 0.04 0.16", "In 25 (6 O, was 5 O) 3.88 -0.18 -0.22", "In 26 (6 O) 3.89 0.00 -0.01", "O 127 (In3) 3.97 -0.53 -0.07", "O 95 (In3) 3.99 -0.59 -0.18"]}, "initial-state_shifts_in_r²SCAN_of_the_cell's_96_O": {"mean_change_from_the_perfect_film_of_the_14_within_4_Å_eV": -0.11, "greatest_eV": {"here": 0.93, "at_the_same_sites_in_the_perfect_film": 1.02}, "number_over_+0.8_eV": {"here": 1, "at_the_same_sites_in_the_perfect_film": 1}}, "rough_addition_to_the_shifts_beside_the_defect_if_it_were_alone,_with_no_background_or_free_carriers,_as_a_point_charge_in_the_film's_calculated_static_permittivity_eV": -0.19, "mean_seconds_for_one_hole_on_16_vCPUs,_with_the_last_two_starting_from_r²SCAN's_orbitals": {"the start in PBEsol": 235, "r²SCAN": 384, "LAK": 516, "HSE06": 2702}, "run_times": ["r²SCAN ground state, with core levels and field gradients, in VASP, 2 runs (168 to 169 atoms): 549 to 671 s each on 16 vCPUs (AMD EPYC, Intel Xeon).", "single points with a core hole in r²SCAN, then LAK, then HSE06, in VASP, 2 runs (169 atoms): 3,791 to 3,884 s each on 16 vCPUs (AMD EPYC).", "LAK ground state, with core levels and field gradients, in VASP (169 atoms): 719 s on 16 vCPUs (AMD EPYC).", "HSE06 ground state, with core levels and field gradients, in VASP (169 atoms): 2,992 s on 16 vCPUs (AMD EPYC)."]}